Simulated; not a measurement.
{"formula": "Tl2AgInF6", "space_group": "Fm-3m", "property": "effective masses", "method": {"name": "r²SCAN without spin–orbit coupling or phonons, as the bare bands' conductivity masses, averaged over each edge's carriers at 300 K", "program": "The DFT code and BoltzTraP2 26.3.1", "known_error": "Without spin–orbit coupling, masses in compounds of Tl, Pb, Bi, Po or At can be far off, and in our tests on two lead chalcogenides were about four times the measured ones or more."}, "notes": ["The distance to the next band is the least at one k-point, among the states within 0.1 eV of the edge.", "Spin–orbit coupling on its heavy atoms can change the masses markedly.", "The remaining notes are on the crystal's structure and ground state.", "r²SCAN puts Cu's and Ag's filled d levels too high, so such a compound's gap is typically 1 to 2 eV too narrow, and can close.", "With spin–orbit coupling a gap in r²SCAN is usually too narrow, so it needn't be nearer the real one than the gap without."], "structure": {"cell": {"a": 8.891}, "sites": [["Tl", "8c", 0.25, 0.25, 0.25], ["Ag", "4a", 0, 0, 0], ["In", "4b", 0.5, 0.5, 0.5], ["F", "24e", 0.267, 0, 0]], "relaxed_in": "r²SCAN", "starting_structure": "a calculated one from the Alexandria database"}, "values": {"electron_mass_mₑ": 0.65, "electron_density_of_states_mass_mₑ": 1.4, "effective_density_of_conduction_states_at_300_K_per_cm3": 4.2e+19, "conduction_bottom_at": "X", "distance_to_the_next_conduction_band_eV": 1.01, "hole_mass_mₑ": 2.6, "hole_density_of_states_mass_mₑ": 12, "effective_density_of_valence_states_at_300_K_per_cm3": 1e+21, "valence_top_at": "X", "distance_to_the_next_valence_band_eV": 0.0}, "ground_state": {"method": "r²SCAN", "program": "dft", "energy_above_hull_meV_per_atom": 15, "magnetic_order": "none"}, "notes_on_the_results": {"notes": ["The remaining notes are on the crystal's structure and ground state.", "The crystal lies 15 meV per atom above another structure of this formula, one from OQMD in space group R-3."]}, "run_times": {"this_property": ["r²SCAN single point with band energies, 4 runs (10 atoms, 4×4×4 k-mesh): from 6 s (bands at 8 k-points) to 21 s (bands at 116 k-points) on 4 vCPUs (Intel Xeon), summing to 43 s.", "r²SCAN single point with band energies, 3 runs (10 atoms, 4×4×4 k-mesh): from 6 s (bands at 320 k-points) to 12 s (bands at 154 k-points) on 16 vCPUs, summing to 25 s.", "BoltzTraP2, band interpolation and Boltzmann transport (10 atoms, 3 bands, 266 irreducible k-points): 10 s on 4 vCPUs (AMD EPYC).", "Together these used 10 vCPU-minutes."]}}